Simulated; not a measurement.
{"formula": "CoPt3", "space_group": "Pm-3m", "property": "dilute substitutional solute", "of": {"solute": "Sn"}, "method": {"name": "r²SCAN supercell, relaxed in a fixed cell and corrected for its strain", "program": "dft", "known_error": "In pure non-magnetic metals, plain r²SCAN missed 22 measured heats of solution by 0.13 eV on average and up to 0.5, 32 changes of volume by 0.6 Å³ and up to 3.8, with transition metals' the worst, and 18 bindings with a vacancy by 0.07 eV and up to 0.2, and all three heats at saturation were 0.3 to 0.7 eV too high; no compound was checked; no magnet was checked in this functional."}, "notes": ["One atom of Sn took the place of one of Co or Pt in a ferromagnetic supercell of 48 atoms that repeats every 9.5 Å, and the atoms were relaxed in the fixed cell. Each of two unlike sites was calculated.", "The values leave out spin–orbit coupling.", "The remaining notes are on the crystal's structure and ground state.", "r²SCAN can give a metal moments that are too large, or that the real one lacks, and can choose the wrong order."], "values": {"replaces": "Co", "heat_of_solution_from_its_element_eV": -1.01, "chemical_potential_of_the_replaced_atom_for_that_heat_from_its_element_eV": -0.44, "heat_of_solution_at_saturation_eV": 0.46, "change_of_volume_Å3_per_solute_atom": 7.8}, "structure": {"cell": {"a": 3.871}, "sites": [["Co", "1a", 0, 0, 0], ["Pt", "3c", 0, 0.5, 0.5]], "relaxed_in": "r²SCAN", "starting_structure": "a measured one from the Crystallography Open Database"}, "ground_state": {"method": "r²SCAN", "program": "dft", "energy_above_hull_meV_per_atom": 0, "magnetic_order": "ferromagnetic"}, "notes_on_the_results": {"notes": ["Its heat of solution on Co is −1.01 eV, counted from grey Sn (space group Fd-3m), so dissolving it gives off heat. That is for the growth of the host that favours the solute most, with a chemical potential, counted from the element at 0 K, of −0.44 eV for Co, in equilibrium with solid Co₂Pt₇ (structure by analogy). The heat would be −0.51 eV on Pt, in the growth that favours each. So those differences needn't be site preferences. The Sn prefers the site of Co to that of Pt by 0.55 eV where the host is grown poorest in Co, and the site of Co to that of Pt by 0.36 eV where it is poorest in Pt. At saturation the heat on Co is 0.46 eV, with chemical potentials, counted from the elements at 0 K, of −1.33 eV for Sn and −0.30 eV for Co, in equilibrium with solid Pt₃Sn from the Materials Project. The higher the heat at saturation, the less dissolves. r²SCAN puts grey tin about 0.1 eV too low beside the metal, which raises a heat that is counted from it.", "With the Sn on Co, relaxing moves the nearest atoms: 12 Pt by 0.05 Å outwards. The Sn stays on the site, and as nearest neighbours has 12 Pt at 2.79 Å. By the cell's stress and the host's bulk modulus, each atom of Sn would swell the crystal by 7.8 Å³, or 53% of a mean atom's volume. For the fixed cell's strain, 0.04 eV has been taken off its energy there. The Sn has next to no moment. It changes the crystal's net moment by −3.00 μB.", "On Pt the Sn would change the volume by +4.6 Å³, and has 8 Pt at 2.73 Å and 4 Co at 2.83 Å.", "No site between the atoms was calculated. Each cell was relaxed again after the Sn had been pushed 0.3 Å off its place, so that no symmetry could hold it. That gained no more than 0.02 eV. A lower form may still have been missed. Zero-point motion and the entropy of vibrations are left out."]}, "run_times": {"this_property": ["Choice of a supercell: 3 s on 16 vCPUs (AMD EPYC).", "r²SCAN single point (4 atoms, 2,592 k-points, spin-polarised): 38 s on 4 vCPUs (AMD EPYC).", "r²SCAN single point, 2 runs (4 atoms, 2,592 k-points, spin-polarised): 53 to 72 s each on 4 vCPUs (AMD EPYC).", "r²SCAN single point, 2 runs (48 atoms, 6×6×6 k-mesh, spin-polarised): 4.4 to 10 min each on 16 vCPUs (AMD EPYC).", "r²SCAN relaxation in a fixed cell, 6 runs (48 atoms, 3×3×3 k-mesh, spin-polarised): from 90 s (4 steps) to 3.6 min (5 steps) on 16 vCPUs (AMD EPYC), summing to 14 min.", "Together these used 7.7 vCPU-hours.", "Its runs, timed or not, include those on the perfect crystal, but not any shared ones behind its elements' energies and its competing phases."]}}